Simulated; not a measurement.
{"formula": "GdAu2", "space_group": "I4/mmm", "property": "Mössbauer parameters", "of": {"nucleus": "197Au"}, "method": {"name": "r²SCAN", "program": "dft", "known_error": "Those of linear gold(I) were 11 to 38% too small, and those of square-planar gold(III) up to 1.9 mm/s off, most of all where the measured one is near zero. These runs use the DFT code's usual PAW data, as the ground state did."}, "notes": ["The hyperfine field rests on the calculated magnetic order, leaves out its orbital and dipolar parts, which can be as large, and isn't given as a value. It has hardly been tested at this nucleus, and may be several times off.", "Spin–orbit coupling is left out, which can move the gradients at and beside Gd and Au. In our tests it moved some heavy elements' by next to nothing, and Bi's in Bi₂Se₃ by over half.", "The gradients are those of the magnetic state, whose order, uneven filling of the orbitals or slight distortion can give a site a gradient or an asymmetry that the structure's symmetry forbids.", "The line was fitted to shifts from −1.47 to +2.45 mm/s, so one outside that range may be further off.", "The remaining notes are on the crystal's structure and ground state.", "r²SCAN can choose the wrong magnetic order in a metal."], "caution": "The crystal's structure or ground state is in some doubt; see the notes after the results.", "structure": {"cell": {"a": 3.763, "c": 9.075}, "sites": [["Gd", "2a", 0, 0, 0], ["Au", "4e", 0, 0, 0.3343]], "relaxed_in": "r²SCAN", "starting_structure": "a calculated one from the Materials Project"}, "values": {"sites": {"Au": {"isomer_shift_mm_per_s": null, "quadrupole_splitting_mm_per_s": -1.0, "Vzz_1e21_V_per_m2": -9.45, "asymmetry": 0.08, "Vzz_axis": "along c (along its bonds to Au and Gd)", "contact_hyperfine_field_T": null}}}, "ground_state": {"method": "r²SCAN", "program": "dft", "energy_above_hull_meV_per_atom": 0, "magnetic_order": "antiferromagnetic"}, "notes_on_the_results": {"notes": ["The parameters are for atoms at rest. Velocities are for the γ ray of 77.3 keV. The splitting has the sign of eQVzz, for the ground level's tabulated quadrupole moment Q of +547 mb (Stone, IAEA, INDC(NDS)-0833, 2021).", "At Au the isomer shift comes out as +4.98 mm/s.", "At Au the calculation gives a contact hyperfine field of size 28.8 T.", "By Löwdin's projections in the DFT code, Au's d orbitals hold 9.63 electrons, and dxy + dx²−y² − (dxz + dyz)/2 − dz² is +0.02, with z along the axis of Vzz. These counts move charge from anions to cations, so they compare only between sites with like neighbours, and to about 0.03 electron. A positive imbalance makes Vzz more positive, but uneven p orbitals, which aren't counted, often outweigh it.", "The isomer shift is against a source in Pt, from the density at the nucleus by a straight line that is fitted to the measured shifts of 12 sites. It misses those by nearly a fifth of their range, so the shift isn't given as a value.", "The remaining notes are on the crystal's structure and ground state.", "Learned potentials relaxed some other structures of this formula and put them higher, and DFT didn't calculate them, so one may still be lower."]}, "run_times": {"this_property": ["r²SCAN single point with electric field gradients (6 atoms, 3,328 k-points, spin-polarised): 44 s on 16 vCPUs (Intel Xeon).", "r²SCAN single point with electric field gradients on a coarser k-mesh as a check (6 atoms, 1,440 k-points, spin-polarised): 55 s on 16 vCPUs (Intel Xeon).", "r²SCAN single point (6 atoms, 1,944 k-points, spin-polarised): 40 s on 16 vCPUs (AMD EPYC).", "Together these used 37 vCPU-minutes."]}}